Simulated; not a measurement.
{"formula": "GdPd", "space_group": "Cmcm", "property": "relaxed structure and ground state", "method": {"name": "PBE", "program": "VASP 6.6.1", "in_general": "The crystal is relaxed with density functional theory in VASP, a plane-wave PAW code, using PBE, a GGA functional, with spin. DFT starts from a learned potential's guess (PET-MAD or PET-OMat) where that lies near the starting structure, and from the starting structure too where the guess goes far. A few collinear magnetic orders are tried wherever a moment survives, and the relaxation keeps the starting symmetry unless such an order lowers it. All this is at 0 K, for perfectly ordered crystals, without zero-point energy, spin–orbit coupling, a Hubbard U or long-range dispersion forces. VASP gives the energies, forces and stresses, and our own optimiser moves the atoms and the cell, with the stress corrected for the finite cutoff."}, "caution": "Some of these results are doubtful; see the notes after them.", "structure": {"cell": {"a": 3.811, "b": 10.757, "c": 4.557}, "sites": [["Gd", "4c", 0, 0.1373, 0.25], ["Pd", "4c", 0, 0.4141, 0.25]], "relaxed_in": "PBE", "starting_structure": "a measured one from the Crystallography Open Database", "before_relaxation": {"space_group": "Cmcm", "cell": {"a": 3.736, "b": 10.55, "c": 4.548}, "sites": [["Gd", "4c", 0, 0.14, 0.25], ["Pd", "4c", 0, 0.415, 0.25]]}}, "values": {"volume_Å3_per_atom": 23.36, "density_g_per_cm3": 9.37, "formation_energy_eV_per_atom": -0.869, "band_gap_eV": 0.0, "magnetic_order": "antiferromagnetic", "net_spin_moment_μB_per_formula_unit": 0.0, "largest_atomic_spin_moment_μB": 6.97}, "measured": ["Measured at an unlisted temperature: a = 3.736 Å, b = 10.550 Å and c = 4.548 Å (Comptes Rendus Hebdomadaires des Seances de l'Academie des Sciences, Serie B 266, 1483, 1968; COD 1522695). The relaxed volume is 4.2% larger. In the measured cell, the relaxed fractional coordinates put every atom within 0.03 Å of its measured place."], "notes_on_the_results": {"notes": ["Relaxed GdPd: space group Cmcm, 4 atoms in the primitive cell, 23.36 Å³ per atom, 9.37 g/cm³", "Neighbours: Gd has 7 Pd (1 at 2.98, 4 at 3.02 and 2 at 3.07 Å) and 8 Gd (2 at 3.73, 2 at 3.81 and 4 at 3.83 Å). Pd has 2 Pd at 2.93 Å and 7 Gd (1 at 2.98, 4 at 3.02 and 2 at 3.07 Å).", "Formation energy: −0.869 eV per atom, from hcp Gd (space group P6_3/mmc, antiferromagnetic in PBE, unlike the real metal) and fcc Pd (space group Fm-3m, ferromagnetic in PBE, unlike the real metal).", "Magnetism: undecided, since the lowest states are too close to rank with confidence. One has a net moment of 7.2 μB per formula unit, and the results here are for another, which is antiferromagnetic, with no net moment. Spins are opposed in all of the Gd–Gd pairs at 3.73 Å and in all at 3.81 Å. The spins form (110) layers 1.0 to 2.6 Å apart, two up and two down. The moments within atomic spheres, whose radii are about 0.4 of each atom's shortest bond and so grow with it, are Gd ±6.97 μB.", "This is the lowest state found from nine collinear starts. On the structure relaxed from parallel spins, rougher runs with fewer k-points give the states these energies in meV per Gd, by the share of Gd–Gd pairs that are opposed: this order (all at 3.73 Å, all at 3.81 Å and half at 3.83 Å), −4.9; all at 3.73 Å, none at 3.81 Å and all at 3.83 Å, −3.5; half at 3.73 Å, all at 3.81 Å and half at 3.83 Å, −2.5; none at 3.73 Å, none at 3.81 Å and all at 3.83 Å, −0.7; parallel, 0. With the full k-points, and relaxed only where that promised a gain, this state lies 4.0 meV per Gd below parallel spins. This order promised next to none, so its structure is the one to which the parallel start relaxed. The list leaves out further states, from +0.3 up.", "Band gap (PBE): none, so it is a metal. The density of states at the Fermi level, averaged over about 0.1 eV, is 0.82 per eV per atom."]}, "run_times": {"this_calculation": ["VASP, PBE single point, 13 runs (spin-polarised): from 26 s (4 atoms, 48 k-points, light settings) to 22 min (8 atoms, 640 k-points) on 16 vCPUs, summing to 43 min.", "The learned potential PET-OMat, finite-difference Hessian to precondition DFT's relaxation, 3 runs (4 atoms): 9 to 13 s each on 4 vCPUs (Intel Xeon), summing to 33 s.", "VASP, PBE relaxation, 3 runs (4 atoms, spin-polarised): from 2.8 min (216 k-points, 3 steps) to 6.0 min (1,280 k-points, 2 steps) on 16 vCPUs, summing to 14 min.", "VASP, PBE single point with band energies (8 atoms, 640 k-points, bands at 198 k-points, spin-polarised): 20 min on 16 vCPUs (Intel Xeon).", "Together these used 21 vCPU-hours."]}}